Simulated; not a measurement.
{"film": "amorphous In–Mg oxide (In:Mg = 5:1)", "defect": "one H in an oxygen vacancy", "series": "Single H atoms in oxygen vacancies in amorphous In–Mg oxide (In:Mg = 5:1), from site to site", "method": "Plane-wave PAW DFT in our DFT code, at the one k-point (¼, ¼, ¼) and at the film's own fixed lattice. r²SCAN found the structures, with the middle of a smooth cutoff at 330 eV in the searches and then at 540 eV. HSE06, DD-PBE0 and HISS are single points at those structures, at 510 eV. DD-PBE0 has 1/ε∞ = 0.254 of exact exchange, by the film's calculated ε∞, and HISS is a double range-separated hybrid. An even number of electrons was relaxed without spin, and then tested for a lower magnetic state in r²SCAN, but in the hybrids only at saddles with a narrow gap. \"HSE06, relaxed\" is no single point, but has each structure converged again in HSE06. At each charge DFT relaxed starting structures about the site, and for a full shell that stayed there a learned potential proposed more. The lowest form at the site was taken, which needn't be the lowest in the cell. Where hops were searched, it then settled, step by step, into any lower minimum that it reaches with its electrons kept, either over less than 0.2 eV or, if that minimum is no hop away, by a way no higher than its lowest hop. Values are for the settled form unless they say otherwise. Only forms with the H on metal were searched, and a hydroxyl beside trapped electrons may lie lower, as one did by 1.1 eV in r²SCAN in a cell of amorphous SnO₂. Further electrons count as the defect's if a metal within 4.2 Å of the H has a good share of them, so their trap may be a new bond beside it. Some starts at −1 moved metals, an O or the H by 1 to 3 Å to make room for one, and how fast such a form arises is unknown. The learned potential followed up only the first round of those starts, and only where that gave a new or lower form. A formation energy has the Fermi level at the conduction edge, counts O from ½O₂ and H from ½H₂ at rest, and has Kumagai and Oba's correction for a charge's images. A level (q/q′) is the Fermi level at which those charges tie. Levels are counted from the same method's conduction edge in the perfect cell, with its atoms at rest, so a negative one is in the gap and a positive one in the band. That edge is at Γ, from a 2×2×2 mesh. Electrons that spread over more than a quarter of the atoms are the band's, and give no value. Atoms' shares and charges, lengths and harmonic wavenumbers are r²SCAN's. A free energy adds the ideal gas and three modes for each atom that comes or goes, and no other change in the film's vibrations or edges. To see whether the glass itself had relaxed, each full shell's form was undone, with any missing O put back in the best of up to 25 holes. A form one hop away wasn't, and may include such a gain. It's the end of one of the lowest few hops, and others may end lower. A metal counts as bonded to O and to H within 2.65 and 2.45 Å for In and 2.65 and 2.45 Å for Mg. A bond to O is broken or made if it passes that by 0.15 Å on both sides. Coordinates are in Å from the O, the vacant site, the H or the middle of two H.", "film's_making": "The film is modelled by 6 cubic and periodic cells of 145 atoms, with no surface and no hydrogen of their own. They're fully oxidised (In at +3, Mg at +2), so no cation dopes them, and they have no carriers. A learned potential cooled each from a melt, at 30 K/ps from 1,900 to 700 K, at no pressure. Its cations began mixed at random, and cells so small can't show whether they would separate. 2 more of this film's cells were dropped for beginning to crystallise. r²SCAN relaxed the cells to zero pressure, though a cube keeps a shear stress, mostly of 1 to 2 GPa, and aged them: it put a vacancy (neutral, and +2) or a proton at each O, or a hydride beside each metal atom, relaxed, undid that and relaxed again, and kept forms that were over 0.04 eV lower with no O–O or metal–metal bond. A wider search can still find lower ones. A sputtered or ALD film isn't made so, and its structure may differ.", "known_errors": "A random sample of defects was repeated, across some tens of amorphous oxides of In or Sn with various other cations. At the same structures, 34 r²SCAN levels differed in VASP by 0.03 eV, and 70 formation energies by 0.05 (root mean squares; 2 and 4% of the gap). From each method's conduction edge, 136 levels lay on average 0.53 eV higher in r²SCAN than in the RPA with G₀W₀'s edge, and 0.38 higher in HSE06 (20 and 14% of G₀W₀'s gap). DD-PBE0's and HISS's differed from the RPA's by 2 and 4% of it (root mean squares), though their gaps are 19 and 23% wider. None of those was a one-electron level, or that of a hydroxyl's own search. The following tests are of the same methods in amorphous In–Ga–Zn oxides, and not in this film. At 34 sites r²SCAN's search was repeated with twice the effort and another seed. Of their 60 forms, 49 kept their energy within 0.05 eV. Seven came out lower, by up to 0.4 eV (about 30% of r²SCAN's gap), and four higher, by up to 0.75. Forms in five compositions were relaxed again in cells eight times as large, in r²SCAN at the lower cutoff and with no new search. Some bare vacancies then gave their electrons to the band, and fell by 0.4 to 1.5 eV (30% of r²SCAN's gap or more), so the small cell can hold forms that a film wouldn't. They were all three neutral ones whose filled level lay within 0.3 eV of the conduction edge, three of 13 from there to 0.7, and seven of nine at +1 within 0.6, but none of 13 deeper forms. With electrons kept at the defect, 39 levels moved by 0.05 eV (root mean square; 4% of that gap), and 81 formation energies by 0.06, but 20 others, in which more than five atoms move over 0.5 Å, by 0.18 (15%). Those tests were made before starts that rearrange the film were added at −1. With about twice the starts, that form's energy then stayed within 0.05 eV at 11 of 16 sites, fell at two, by up to 0.7 eV (about half of r²SCAN's gap), and rose at three, by up to 0.5. In cells eight times as large, 20 forms with two electrons trapped beside one H were relaxed again too. Five of the nine whose filled level lay over r²SCAN's conduction edge or within 0.3 eV of it gave them to the band, but none of 11 deeper ones. With their electrons kept, their levels moved by 0.05 eV (root mean square; 3% of r²SCAN's gap).", "lab_check": "Nothing that this method gives for defects in this film has been checked against measurements. Against six measured amorphous oxides with Sn or Mg, HSE06's gaps were on average 31% too narrow, and HISS's and DD-PBE0's 12 and 15% off (root mean squares). What follows is of the same method in oxides of In, Ga and Zn alone. We found no measured thermodynamic level or formation energy of this defect in an amorphous film, so those and their trends with composition are unchecked. In crystalline ZnO, r²SCAN makes H on an O site a shallow donor, as is observed. Five of hydrogen's harmonic wavenumbers in crystalline ZnO and In₂O₃ were 5.3% from measured ones in r²SCAN (root mean square, with the stretches' anharmonicity taken out), which just misses our bar of 5%. This defect's two were 8% low and 5% high. HSE06's gap of amorphous InGaZnO₄ is 21% under measured ones, and DD-PBE0's and HISS's are 8 to 9% over.", "cell": {"atoms": "In50 Mg10 O85", "side_Å": 12.41, "film's_density_g/cm³": 6.47}, "site": "cell 1, site 78 (In4), an O that was chosen at random, apart from its cell's others", "that_O_in_the_perfect_film": {"its_metals_(and_how_many_O_each_has)": "In at 2.18 Å (6 O), In at 2.20 Å (6 O), In at 2.26 Å (6 O), In at 2.32 Å (6 O)", "Bader_charge_e": -1.3, "electron's_potential_energy_over_the_mean_at_O_eV": -0.07, "atoms_within_3.5_Å_xyz": "O 0.00 0.00 0.00; In -1.24 -1.54 0.93; In 2.19 -0.09 -0.21; In -1.03 -0.02 -2.01; In 0.35 1.09 2.02; O -1.56 -1.91 -1.20; O 2.08 -0.13 1.95; O -2.20 1.66 -1.10; O 2.18 2.05 -0.27; O -0.65 -0.62 2.89; O 2.13 0.09 -2.37; O -2.88 -0.36 1.48; O -0.48 2.96 1.36; O 2.49 -2.17 0.16"}, "cell's_gap_eV": {"r²SCAN": 1.15, "HSE06": 2.13, "DD-PBE0": 2.86, "HISS": 3.06, "HSE06, relaxed": 2.2}, "calculated_static_permittivity_in_the_correction": 14.6, "charges": [{"charge": "+1", "starting_structures": "28", "hydrogen_is": "H on metal", "hydrogen": [{"nearest_O_Å": 2.615, "its_metals": "In at 2.00 Å (5 O), In at 2.09 Å (5 O), In at 2.37 Å (5 O)", "Bader_charge_e": -0.5}], "from_the_chosen_site_Å": 0.44, "film's_change": {"furthest_move": "O by 1.01 Å", "move_over_0.5_Å": "2 O", "bonds_broken": "2 In–O", "bonds_made": "1 In–O"}, "atoms_within_3.5_Å_xyz": "H 0.00 0.00 0.00; In -1.18 -1.52 0.56; In 0.46 1.12 1.70; In 2.28 -0.07 -0.64; O 2.15 -0.12 1.48; O -0.57 -0.60 2.53; O -1.40 -1.77 -1.59; In -0.88 0.01 -2.68; O 1.28 -0.05 -2.51; O -1.88 1.56 -1.47; O -2.83 -0.34 1.11; O 2.23 2.03 -0.75; O -0.38 2.95 0.95; O 0.05 -3.07 1.24; O 2.57 -2.15 -0.29", "H's_wavenumbers_cm⁻¹": [1035, 993, 656], "formation_energy_eV": {"r²SCAN": 2.94, "HSE06": 2.76, "DD-PBE0": 3.09, "HISS": 3.25, "HSE06, relaxed": 2.78}, "of_which_the_images'_correction_in_r²SCAN_eV": 0.09, "to_add_for_a_free_energy_eV": {"note": "Those two gases can't be in equilibrium together. In H₂, water sets a far lower potential for O, which wasn't calculated."}}, {"charge": "0", "starting_structures": "7, of which 4 gave electrons to the conduction band and 1 trapped their charge elsewhere in the film", "hydrogen_is": "H on metal", "hydrogen": [{"nearest_O_Å": 2.631, "its_metals": "In at 1.86 Å (5 O), In at 2.35 Å (5 O)", "Bader_charge_e": -0.49}], "trapped_electrons": {"of_the_highest_filled_level": "In with 4 O has 25% (and gains 0.42 e), In with 5 O has 12% (and gains 0.14 e)", "closest_of_those_metals": "In–In at 3.29 Å, against 3.64 in the perfect film"}, "from_the_chosen_site_Å": 0.53, "film's_change": {"furthest_move": "O by 2.64 Å", "move_over_0.5_Å": "7 O, 5 In and 1 Mg", "bonds_broken": "8 In–O and 1 Mg–O", "bonds_made": "10 In–O"}, "trapped_electrons'_Kohn–Sham_level_eV": {"r²SCAN": -0.13, "HSE06": -0.58, "DD-PBE0": -1.26, "HISS": -1.11, "HSE06, relaxed": -0.68}, "formation_energy_eV": {"r²SCAN": 5.1, "HSE06": 5.0, "DD-PBE0": 5.02, "HISS": 5.46, "HSE06, relaxed": 4.97}}, {"charge": "−1", "starting_structures": "95, of which 77 gave electrons to the conduction band and 4 trapped their charge elsewhere in the film", "hydrogen_is": "H on metal", "hydrogen": [{"nearest_O_Å": 2.644, "its_metals": "In at 1.85 Å (5 O), In at 2.41 Å (5 O)", "Bader_charge_e": -0.49}], "trapped_electrons": {"of_the_highest_filled_level": "In with 3 O has 20% (and gains 0.61 e), In with 4 O has 19% (and gains 0.51 e)", "closest_of_those_metals": "In–In at 2.74 Å, against 3.64 in the perfect film"}, "from_the_chosen_site_Å": 0.48, "film's_change": {"furthest_move": "O by 2.56 Å", "move_over_0.5_Å": "7 O, 5 In and 1 Mg", "bonds_broken": "14 In–O and 1 Mg–O", "bonds_made": "11 In–O"}, "atoms_within_3.5_Å_xyz": "H 0.00 0.00 0.00; In -0.98 -1.19 1.01; In -1.01 -0.22 -2.18; O -0.94 -2.18 -1.17; In 2.62 0.29 -0.16; O 1.64 2.08 -0.10; In 0.70 1.58 2.18; O -2.79 -0.40 -1.01; O -0.29 -0.15 2.98; O 2.31 0.20 1.96; O -0.23 1.65 -2.57; O -2.58 0.04 1.69; O 0.28 -2.73 1.70; In -3.02 1.41 0.18; O 2.94 -1.76 0.21; O 2.53 0.49 -2.29", "H's_wavenumbers_cm⁻¹": [1381, 685, 554], "trapped_electrons'_Kohn–Sham_level_eV": {"r²SCAN": -0.44, "HSE06": -1.01, "DD-PBE0": -1.7, "HISS": -1.56, "HSE06, relaxed": -1.11}, "formation_energy_eV": {"r²SCAN": 5.17, "HSE06": 4.73, "DD-PBE0": 4.43, "HISS": 4.69, "HSE06, relaxed": 4.69}, "of_which_the_images'_correction_in_r²SCAN_eV": 0.06, "to_add_for_a_free_energy_eV": {"note": "Those two gases can't be in equilibrium together. In H₂, water sets a far lower potential for O, which wasn't calculated."}}], "level_(+1/−1)_from_the_conduction_edge_eV": {"r²SCAN": 1.12, "HSE06": 0.98, "DD-PBE0": 0.67, "HISS": 0.72, "HSE06, relaxed": 0.96}, "stable_charge_at_the_conduction_edge,_before_any_hop": {"r²SCAN": "+1", "HSE06": "+1", "DD-PBE0": "+1", "HISS": "+1", "HSE06, relaxed": "+1"}, "those_methods_agree_on_it": true, "notes": ["At charge 0, in r²SCAN and HSE06, the highest filled level lies over the conduction edge or within 0.6 eV of it, so in a larger cell the band may take its electrons.", "At charge −1, the film doesn't go back once the defect is undone, but in r²SCAN stays 0.67 eV over where it began."], "note_on_the_runs": "A run of rough relaxations has up to four, with the time of all and the steps of the longest.", "run_times": ["rough r²SCAN relaxations of a search, in our DFT code, 57 runs (145 atoms): 95 to 1,554 s each on 4 vCPUs (AMD EPYC, AMD EPYC 9755, Intel Xeon).", "relaxations with a learned potential, and not DFT (145 atoms): 7 s on one shared H100.", "r²SCAN relaxation and single point, in our DFT code, 5 runs (145 atoms): 173 to 328 s each on 8 vCPUs (AMD EPYC, AMD EPYC 9755, Intel Xeon).", "single points in HSE06, DD-PBE0, HISS, with the search for lower states, in our DFT code, 4 runs (145 atoms): 37 to 84 s each on one H100.", "HSE06 relaxation and single point, in our DFT code, 4 runs (145 atoms): 20 to 39 s each on one H100.", "r²SCAN force constants by finite differences, in our DFT code, 3 runs (145 atoms): 217 to 427 s each on 8 vCPUs (AMD EPYC 9755, Intel Xeon).", "the molecule O₂ in each method, in our DFT code (2 atoms): 59 s on one H200.", "the molecule H₂ in each method, in our DFT code (2 atoms): 42 s on one H200.", "single points in r²SCAN, HSE06, DD-PBE0, HISS, with the search for lower states, in our DFT code (145 atoms): 3,519 s on 32 vCPUs (Intel Xeon).", "single points in HSE06, with the search for lower states, in our DFT code (145 atoms): 489 s on 32 vCPUs (AMD EPYC)."]}